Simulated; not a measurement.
{"formula": "Na2TiSe3", "space_group": "C2/m", "property": "spin–orbit splittings at the band edges", "method": {"name": "r²SCAN with spin–orbit coupling", "program": "dft", "known_error": "In our tests on 11 semiconductors with no atom heavier than tellurium, r²SCAN's split-off energies were typically 5% under the measured ones (in Carrier and Wei, arXiv:cond-mat/0403409), while its gaps are usually too narrow, and its spin splittings have had only one test against measurement (Sakano et al., arXiv:1205.3005)."}, "notes": ["The bands, and so the gap, were made self-consistent with spin–orbit coupling, with no atom moved.", "The crystal has an inversion, which with time reversal keeps every level twofold, so no band's spins are split.", "Coordinates of k are in the reciprocal axes of the conventional cell."], "caution": "Some of these results are doubtful; see the notes after them.", "structure": {"cell": {"a": 6.75, "b": 11.73, "c": 7.187, "beta": 108.7}, "sites": [["Na", "2a", 0, 0, 0], ["Na", "2d", 0, 0.5, 0.5], ["Na", "4g", 0, 0.3464, 0], ["Ti", "4h", 0, 0.1703, 0.5], ["Se", "4i", 0.2024, 0, 0.7122], ["Se", "8j", 0.2416, 0.1854, 0.2839]], "relaxed_in": "r²SCAN", "starting_structure": "a calculated one from the Alexandria database"}, "values": {"r²SCAN_gap_without_the_coupling_eV": 0.97, "r²SCAN_gap_with_the_coupling_eV": 0.89, "valence_top_at": "Γ", "conduction_bottom_at": "near k = (0.46, 0.42, −0.23)", "valence_spin_splitting_meV": 0, "valence_spin_splitting_coefficient_α_eV_Å": 0, "conduction_spin_splitting_meV": 0, "conduction_spin_splitting_coefficient_α_eV_Å": 0}, "ground_state": {"method": "r²SCAN", "program": "dft", "energy_above_hull_meV_per_atom": 0, "magnetic_order": "none"}, "notes_on_the_results": {"notes": ["Without the coupling, the valence edge at Γ has three levels within 313 meV. With it, the second pair of levels there lies 158 meV lower than the first, and the third 533 meV lower. The closest fit to one threefold level has a split-off energy of 388 meV. That doesn't count as a value, since levels so far apart may be unrelated, and fit by chance.", "Without the coupling, the conduction edge isn't a threefold level that lies clear of the other bands, so it gets no split-off energy.", "The remaining notes are on the crystal's structure and ground state.", "At its size, the gap in r²SCAN is typically 20 to 40% too narrow, by our tests, and can be under half the real one."]}, "run_times": {"this_property": ["r²SCAN+SOC single point with band energies (12 atoms, 4×4×4 k-mesh, with a search for the band edges over many further k-points): 10 s on 16 vCPUs (AMD EPYC)."]}}